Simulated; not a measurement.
{"formula": "FeB4", "space_group": "Pnnm", "property": "dilute substitutional solute", "of": {"solute": "Cr"}, "method": {"name": "r²SCAN supercell, relaxed in a fixed cell and corrected for its strain", "program": "dft", "known_error": "In pure non-magnetic metals, plain r²SCAN missed 22 measured heats of solution by 0.13 eV on average and up to 0.5, 32 changes of volume by 0.6 Å³ and up to 3.8, with transition metals' the worst, and 18 bindings with a vacancy by 0.07 eV and up to 0.2, and all three heats at saturation were 0.3 to 0.7 eV too high; no compound was checked; no magnet was checked in this functional."}, "notes": ["One atom of Cr took the place of one of Fe or B in a ferromagnetic supercell of 100 atoms that repeats every 9.2 Å, and the atoms were relaxed in the fixed cell. Each of three unlike sites was calculated.", "An element's sites are numbered in the order in which the structure lists them.", "The remaining notes are on the crystal's structure and ground state.", "The measured crystal that matches it was made under high pressure, and may be only metastable at normal pressure.", "r²SCAN puts the magnetic metals Cr, Fe and Co too low in energy beside many of their compounds, so one that has been made can seem unstable, most of all where that element is among its competing phases."], "caution": "Some of these results are doubtful; see the notes after them.", "values": {"replaces": "Fe", "heat_of_solution_from_its_element_eV": -1.46, "chemical_potential_of_the_replaced_atom_for_that_heat_from_its_element_eV": -0.53, "heat_of_solution_at_saturation_eV": -0.1, "change_of_volume_Å3_per_solute_atom": 1.9, "solute_moment_μB": 0.7}, "structure": {"cell": {"a": 4.516, "b": 5.251, "c": 2.997}, "sites": [["Fe", "2a", 0, 0, 0], ["B", "4g", 0.1618, 0.3731, 0], ["B", "4g", 0.2478, 0.6874, 0]], "relaxed_in": "r²SCAN", "starting_structure": "a measured one from the Crystallography Open Database"}, "ground_state": {"method": "r²SCAN", "program": "dft", "energy_above_hull_meV_per_atom": 14, "magnetic_order": "ferromagnetic", "kind_of_order_is_decided_in_this_method": false}, "notes_on_the_results": {"notes": ["Its heat of solution on Fe is −1.46 eV, counted from antiferromagnetic bcc Cr (space group Im-3m), so dissolving it gives off heat. That is for the growth of the host that favours the solute most, with a chemical potential, counted from the element at 0 K, of −0.53 eV for Fe, in equilibrium with elemental B and solid FeB from the Materials Project. The heat would be 2.01 eV on B2 and 2.85 eV on B1, in the growth that favours each. At saturation the heat on Fe is −0.10 eV, with chemical potentials, counted from the elements at 0 K, of −1.36 eV for Cr and −0.53 eV for Fe, in equilibrium with elemental B, solid FeB from the Materials Project and solid CrB₄ from the Materials Project. With little or no cost even then, it may dissolve far beyond the dilute limit, or form a compound that isn't listed. r²SCAN puts the magnetic metal Cr too low in energy beside many of its compounds, so a heat that is counted from it may be some tenths of an eV too high, above all where the solute loses its moment.", "With the Cr on Fe, relaxing moves the nearest atoms: 12 B by 0.01 Å outwards. The Cr stays on the site, and as nearest neighbours has 12 B at 2.00 to 2.25 Å. By the cell's stress and the host's bulk modulus, each atom of Cr would swell the crystal by 1.9 Å³, or 26% of a mean atom's volume. The Cr has a moment of 0.72 μB, along the host's. It changes the crystal's net moment by −0.49 μB.", "On B2 the Cr would change the volume by +5.7 Å³, ends 1.71 Å off the site, has next to no moment, and has 10 B at 2.00 to 2.26 Å. On B1 it would change the volume by +9.0 Å³, has next to no moment, and has 5 B at 1.87 to 2.11 Å and 1 Fe at 2.22 Å.", "No site between the atoms was calculated. Each cell was relaxed again after the Cr had been pushed 0.3 Å off its place, so that no symmetry could hold it. That lowered the cell's energy by 0.47 eV for the lone Cr on B2, and the results above are for that form. A lower form may still have been missed. Zero-point motion and the entropy of vibrations are left out.", "The real host may have no moments, and any that they induce on the solute would then be false too.", "The remaining notes are on the crystal's structure and ground state.", "The magnetic order is undecided, since the lowest states are too close to rank with confidence. DFT often gives a metal weak moments that the real one lacks, so this one's may not be real."]}, "run_times": {"this_property": ["Choice of a supercell: 2 s on 16 vCPUs (AMD EPYC).", "r²SCAN single point (10 atoms, 1,920 k-points, spin-polarised): 48 s on 16 vCPUs (AMD EPYC).", "r²SCAN single point, 14 runs: from 42 s (10 atoms, 1,920 k-points, spin-polarised) to 8.8 min (100 atoms, 192 k-points, spin-polarised) on 16 vCPUs (AMD EPYC), summing to 37 min.", "r²SCAN relaxation in a fixed cell, 12 runs (100 atoms, 24 k-points): from 68 s (spin-polarised, 5 steps) to 11 min (spin-polarised, 24 steps) on 16 vCPUs (AMD EPYC), summing to 39 min.", "Together these used 21 vCPU-hours.", "Its runs, timed or not, include those on the perfect crystal, but not any shared ones behind its elements' energies and its competing phases."]}}